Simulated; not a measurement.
{"formula": "YRh4B4", "space_group": "P4_2/nmc", "property": "surface energy and work function", "of": {"face": "(1 0 0)", "termination": "B, with half a plane of Rh at 0.43 Å and YRh2B2 at 1.75 Å beneath it as cut"}, "method": {"name": "r²SCAN on a slab", "program": "dft", "known_error": "In our r²SCAN tests, work functions were 0.2 eV too low on average and up to 0.7 (37 faces of 16 crystals), and five elements' mean surface energies within 21% of measurement; compounds' are untested."}, "notes": ["The surface stress is rough: in our test on one face of a metal, it went from 0.8 to 1.9 N/m with the mesh and the thickness.", "The cut isn't flat, but goes round some atoms.", "The cut breaks 20.3 Rh–B (2.21 Å), 20.3 Y–B (3.02 Å), 20.3 Y–Rh (3.16 Å), 15.2 Rh–Rh (2.67 to 3.08 Å) and 5.1 B–B (1.81 Å) bonds per nm², for the two new faces together.", "The slab is bare and stoichiometric. A learned potential (PET-OMat) chose its cut and starting positions, from which r²SCAN relaxed it. A reconstruction may have been missed, and no other thickness was tried.", "The remaining notes are on the crystal's structure and ground state.", "A real form can lie above another if it is made at high pressure or temperature. DFT can also misrank two forms, as r²SCAN puts rutile above anatase, and hcp Co above bcc."], "caution": "The crystal's structure or ground state is in some doubt; see the notes after the results.", "structure": {"origin_choice": 2, "cell": {"a": 5.309, "c": 7.416}, "sites": [["Y", "2a", 0.75, 0.25, 0.75], ["Rh", "8g", 0.25, 0.5016, 0.6047], ["B", "8g", 0.25, 0.0799, 0.9003]], "relaxed_in": "r²SCAN", "starting_structure": "a measured one from the Crystallography Open Database", "slab": {"atoms": 36, "thickness_A": 10.6, "surface_cell": {"a": 5.31, "b": 7.42, "gamma": 90.0}}}, "values": {"surface_energy_J_per_m2": 2.28, "work_function_eV": 4.17, "tensile_surface_stress_averaged_over_directions_N_per_m": 1.4, "outer_atoms_move_out_from_slab_middle_A": {"B": -0.48}}, "ground_state": {"method": "r²SCAN", "program": "dft", "energy_above_hull_meV_per_atom": 19, "magnetic_order": "none"}, "notes_on_the_results": {"notes": ["Another cut of this face gives 2.29 J/m².", "The remaining notes are on the crystal's structure and ground state.", "Another structure of this formula, one built by analogy with a form of YIr₄B₄, in space group P4_2/n, lies 13 meV per atom below the crystal."]}, "run_times": {"this_property": ["The learned potential PET-OMat, first guess at the structure, which DFT may not use (18 atoms): 10 s on 4 vCPUs (AMD EPYC).", "The learned potential PET-OMat, screening and relaxations of candidate slabs, 4 runs: from 86 s (at most 112 atoms, 1 face) to 4.5 min (at most 112 atoms, 12 faces) on 16 vCPUs (AMD EPYC), summing to 10 min.", "r²SCAN relaxation in a fixed cell, 6 runs (cell with vacuum): from 38 s (36 atoms, 35 k-points, 7 steps) to 74 s (72 atoms, 21 k-points, 6 steps) on 16 vCPUs (AMD EPYC), summing to 5.1 min.", "r²SCAN single point, 11 runs: from 13 s (18 atoms, 1,089 k-points) to 83 s (72 atoms, 44 k-points, cell with vacuum) on 16 vCPUs (AMD EPYC), summing to 8.3 min.", "Together these used 6.3 vCPU-hours.", "These runs were for 6 cuts of its faces together."]}}